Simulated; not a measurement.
{"formula": "Al2UO6", "space_group": "C2/m", "property": "Bader charges", "method": {"name": "r²SCAN, with Bader's analysis of the density", "program": "our DFT code", "known_error": "In our tests on over 100 crystals, our DFT code's and VASP's mean charges of an element differed by 0.01 e in the median, and by about 0.3 e at most, in perchlorates, where our DFT code's match a calculation with all the electrons."}, "notes": ["Sites are numbered by element in the order of the structure's list, and are given only where an element's atoms differ by 0.05 e or more.", "A Bader charge is not an oxidation state: in a salt it's usually smaller, and in an alloy it also counts how the atoms share the space.", "Our own script averages the atoms' charges, and gives any maximum of the density on a bond between two like atoms of a non-metal or metalloid to those atoms.", "The values leave out spin–orbit coupling.", "The remaining notes are on the crystal's structure and ground state.", "Where empty 5f levels set the gap, that in r²SCAN can be far narrower than a hybrid functional's, and we haven't tested it against measurement.", "With spin–orbit coupling a gap in r²SCAN is usually too narrow, so it needn't be nearer the real one than the gap without."], "values": {"mean_charges_e": {"Al": 2.6, "U": 3.04, "O": -1.37}, "charges_of_unlike_sites_e": {"O1": -1.31, "O2": -1.61, "O3": -1.2}, "mean_basin_volumes_Å3": {"Al": 3.2, "U": 13.8, "O": 12.7}}, "structure": {"cell": {"a": 9.474, "b": 3.616, "c": 6.402, "beta": 118.67}, "sites": [["Al", "4i", 0.1788, 0, 0.5957], ["U", "2a", 0, 0, 0], ["O", "4i", 0.024, 0, 0.7031], ["O", "4i", 0.2788, 0, 0.394], ["O", "4i", 0.3541, 0, 0.9119]], "relaxed_in": "r²SCAN", "starting_structure": "a calculated one from the Alexandria database"}, "ground_state": {"method": "r²SCAN", "program": "our DFT code", "energy_above_hull_meV_per_atom": 28, "magnetic_order": "none"}, "run_times": {"this_property": ["Our DFT code, r²SCAN single point with Bader charges (9 atoms, 400 k-points): 23 s on 4 vCPUs (Intel Xeon)."]}}